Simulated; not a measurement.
{"formula": "Y4BiTe3", "space_group": "Cmmm", "property": "plasma frequency and Fermi velocity", "method": {"name": "r²SCAN+rVV10", "program": "The DFT code and BoltzTraP2 26.3.1", "known_error": "In our tests on 28 metals, its plasma frequencies missed the measured ones by 13% in the median and were mostly too high, most of all in the magnets Fe and FeSn, at 1.7 and 2.6 times the measured."}, "notes": ["BoltzTraP2 interpolated the bands from 7456 irreducible k-points. The sums over the Fermi surface are at 300 K, without spin–orbit coupling. The plasma frequency is Drude's, unscreened. All electrons are taken to have one mean free path λ, which isn't calculated. Correlations that make electrons heavier are left out."], "structure": {"cell": {"a": 8.721, "b": 12.363, "c": 4.372}, "sites": [["Y", "4g", 0.25, 0, 0], ["Y", "4j", 0, 0.2495, 0.5], ["Bi", "2c", 0.5, 0, 0.5], ["Te", "2d", 0, 0, 0.5], ["Te", "4e", 0.25, 0.25, 0]], "relaxed_in": "r²SCAN+rVV10", "starting_structure": "a calculated one from the Alexandria database"}, "values": {"plasma_frequency_eV": 4.54, "rms_fermi_velocity_1e5_m_per_s": 6.8, "resistivity_times_mean_free_path_1e-16_ohm_m2": 17.2, "lowest_plasma_frequency_eV": 4.53, "highest_plasma_frequency_eV": 4.56, "resistivity_times_mean_free_path_along_best_axis_1e-16_ohm_m2": 17.0, "resistivity_times_mean_free_path_along_worst_axis_1e-16_ohm_m2": 17.3}, "ground_state": {"method": "r²SCAN+rVV10", "program": "dft", "energy_above_hull_meV_per_atom": 18, "magnetic_order": "none"}, "notes_on_the_results": {"notes": ["The plasma frequency is 4.56 eV along a, 4.53 along b and 4.53 along c, with a root mean square of 4.54. On their own k-mesh, these sums have 0.50 states per eV and atom at the Fermi level.", "The resistivity times λ is 17.0 × 10⁻¹⁶ Ω m² along a, 17.2 along b and 17.3 along c, with a harmonic mean of 17.2."]}, "run_times": {"this_property": ["r²SCAN+rVV10 single point with band energies, 15 runs (8 atoms, 224 k-points): from 9 s (bands at 65 k-points) to 59 s (bands at 1,864 k-points) on 16 vCPUs (AMD EPYC), summing to 6.7 min.", "BoltzTraP2, band interpolation and Boltzmann transport, 5 runs (8 atoms, 6 bands): from 4 s (65 irreducible k-points) to 48 s (2,662 irreducible k-points) on 4 vCPUs (AMD EPYC), summing to 73 s.", "BoltzTraP2, band interpolation and Boltzmann transport (8 atoms, 6 bands, 7,456 irreducible k-points): 4.1 min on 32 vCPUs (AMD EPYC).", "Together these used 4.0 vCPU-hours."]}}